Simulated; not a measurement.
{"material": "amorphous Hf₄₄Nb₃₀Zr₁₆Ta₁₀ oxide", "family": "amorphous high-κ oxides", "design": {"base": "Hf", "second": "Ta", "second_percent": 10, "third": "Nb", "third_percent": 30, "fourth": "Zr", "fourth_percent": 16, "nitrogen": 0}, "nominal_atomic_percent": {"Hf": 13.75, "Nb": 9.38, "O": 68.75, "Ta": 3.12, "Zr": 5.0}, "method": "One cell of this glass, which learned potentials quenched from the melt and DFT then relaxed. One cell's values scatter about the glass's. Springs kept the hot anions from pairing. So fast a quench leaves more disorder than a real glass has, and the composition may really crystallise or unmix. VASP then calculated the cells in r²SCAN+rVV10 at one k-point, without spin. A cell counts as relaxed if no force is over 0.15 eV/Å. A learned potential proposes how the ions follow a strain or a field, and directions in which it slides are pinned. That can leave one cell's modulus a fifth too high. The moduli are Voigt's averages, an upper bound. Neighbours are counted within 1.32 times the cation's usual distance to its three nearest anions, and their means are over the cations. The mean bond length averages each kind of bond's median. The formation energy is from the elements' crystals and molecules, whose runs had their own cutoff and k-meshes, with no correction. The electrons' responses are plain r²SCAN's. The spectrum is of independent electrons on a finer mesh, with the empty bands raised by HSE06's shift. Tauc's line is fitted where α is 30,000 to 200,000 per cm, and no gap is given where it ends well below the cells' lowest transitions. The index is at 633 nm, from ε∞ in a finite field, with that spectrum's dispersion.", "check_against_measurements": {"summary": "Against measurements on dense films and bulk glasses of oxides and oxynitrides, this method's mean error, and its root-mean-square error in a change, were: density 1% low and 5% (45 cases); Young's modulus 18% low and 21% (29 cases); index 1% high and 3% (34 cases); dielectric constant κ 3% low and 37% (76 cases); Tauc gap 13% low and 23% (31 cases, and 1 with no value). Over amorphous materials of all sorts, they were 1% high and 2% for 50 bond lengths, and 1% high and 13% for 53 coordination numbers. No formation energy or thermal conductivity was compared.", "properties": {"density": {"bar": "met", "least_change_taken_as_resolved": "12%"}, "Young's modulus": {"bar": "missed, with an error in a change of 21% (23% among films), against a bar of 11% and 64% for predicting no change", "least_change_taken_as_resolved": "26%"}, "refractive index": {"bar": "missed, with an error in a change of 4.1% among films, against a bar of 3.5% and 19% for predicting no change", "least_change_taken_as_resolved": "7%"}, "dielectric constant κ": {"bar": "missed, with an error in a change of 37% (45% among films), against a bar of 15% and 90% for predicting no change", "least_change_taken_as_resolved": "57%"}, "Tauc gap": {"bar": "missed, with an error in a change of 23%, against a bar of 9% and 39% for predicting no change", "least_change_taken_as_resolved": "26%"}, "mean bond length": {"bar": "missed, with an error in a change of 2.7% among films, against a bar of 2% and 22% for predicting no change", "least_change_taken_as_resolved": "4%"}, "mean coordination number": {"bar": "missed, with an error in a change of 13% (15% among films), against a bar of 10% and 69% for predicting no change", "least_change_taken_as_resolved": "17%"}}}, "atoms_in_the_cell": {"Hf": 14, "Nb": 9, "O": 68, "Ta": 3, "Zr": 5}, "density_g_per_cm3": 7.09, "youngs_modulus_gpa": 88.232, "mean_coordination": 5.903, "mean_bond_length_angstrom": 2.043, "formation_energy_ev_per_atom": -3.364, "bulk_modulus_gpa": 87.347, "shear_modulus_gpa": 33.129, "failures": [], "structure_from_the_learned_potential": {"cubic_cell_side_angstrom": 10.922, "positions_angstrom": {"Hf": [[7.246, 8.457, 1.07], [5.782, 3.299, 1.989], [9.132, 2.162, 0.813], [5.042, 0.485, 0.09], [2.501, 7.113, 7.699], [9.906, 7.908, 10.076], [0.237, 0.29, 4.375], [8.604, 5.5, 1.173], [1.506, 0.965, 1.445], [9.941, 2.013, 6.868], [10.458, 8.762, 2.406], [0.257, 9.298, 6.958], [7.359, 0.376, 2.668], [0.987, 4.387, 0.983]], "Nb": [[3.259, 8.326, 3.499], [1.708, 3.797, 6.663], [9.683, 4.955, 9.112], [3.836, 6.732, 0.352], [2.091, 9.448, 10.14], [3.051, 4.685, 3.501], [8.323, 10.743, 9.198], [8.327, 9.55, 5.65], [6.454, 6.06, 3.961]], "O": [[6.118, 7.19, 8.489], [5.303, 7.415, 3.949], [0.638, 8.594, 0.281], [2.757, 5.52, 1.344], [7.301, 3.965, 3.242], [6.789, 4.678, 0.661], [2.968, 4.009, 5.263], [10.708, 5.598, 10.888], [7.607, 9.817, 7.417], [2.129, 5.175, 7.888], [1.569, 8.927, 3.205], [3.505, 0.547, 1.547], [9.24, 0.496, 10.75], [7.403, 6.724, 2.402], [6.591, 0.135, 9.695], [2.221, 3.566, 10.419], [0.099, 10.771, 2.203], [9.872, 10.899, 6.376], [9.809, 4.222, 2.14], [10.321, 2.086, 4.834], [8.393, 3.165, 6.074], [9.634, 8.113, 6.265], [1.343, 4.261, 2.968], [3.638, 8.097, 1.679], [5.075, 5.122, 2.949], [10.118, 9.514, 8.798], [4.163, 1.301, 9.25], [8.902, 1.712, 2.79], [6.052, 2.058, 6.811], [9.888, 9.593, 4.226], [2.792, 7.333, 9.844], [3.392, 2.947, 7.732], [9.322, 7.544, 1.136], [8.692, 1.43, 8.309], [4.094, 9.903, 4.063], [3.878, 9.772, 10.401], [0.309, 4.664, 5.657], [1.359, 10.32, 5.697], [1.855, 9.085, 8.292], [5.704, 7.182, 0.235], [1.813, 1.255, 3.46], [7.977, 4.915, 8.107], [9.003, 3.764, 10.528], [0.318, 2.465, 0.921], [10.709, 7.026, 3.389], [6.098, 10.114, 1.383], [1.132, 7.486, 6.333], [1.501, 0.209, 10.465], [3.818, 3.046, 2.756], [10.506, 3.702, 8.077], [7.417, 10.796, 4.623], [7.063, 1.787, 1.055], [5.748, 1.535, 3.214], [4.841, 10.281, 7.342], [2.861, 6.52, 4.059], [8.447, 9.611, 2.204], [10.442, 6.619, 8.578], [4.8, 2.626, 0.231], [8.337, 6.317, 10.181], [4.38, 5.181, 10.162], [1.052, 2.069, 6.9], [8.1, 8.923, 10.254], [6.108, 5.0, 5.719], [5.73, 3.938, 8.596], [8.684, 5.572, 4.687], [7.079, 8.116, 5.544], [4.052, 7.549, 6.687], [3.628, 1.285, 5.643]], "Ta": [[4.474, 1.177, 7.264], [6.812, 3.827, 6.94], [3.861, 3.326, 9.598]], "Zr": [[3.847, 0.962, 3.664], [10.422, 6.521, 5.204], [9.121, 3.601, 4.011], [6.428, 5.627, 9.667], [5.773, 8.477, 7.092]]}}, "structure_relaxed_by_dft": {"cubic_cell_side_angstrom": 10.829, "positions_angstrom": {"Hf": [[7.022, 8.453, 1.056], [5.671, 3.547, 1.98], [9.11, 2.006, 0.692], [5.244, 0.811, 0.142], [2.334, 6.803, 7.981], [9.64, 7.687, 9.92], [0.376, 0.324, 4.3], [8.357, 5.444, 1.248], [1.607, 1.143, 1.371], [9.821, 1.967, 6.72], [10.312, 8.774, 2.249], [0.403, 9.15, 6.847], [7.283, 0.455, 2.675], [0.961, 4.539, 1.127]], "Nb": [[3.232, 8.358, 3.442], [1.683, 3.616, 6.638], [9.607, 4.755, 9.079], [3.741, 6.958, 0.342], [1.811, 9.288, 10.125], [3.092, 4.85, 3.596], [8.204, 10.505, 8.955], [8.362, 9.491, 5.453], [6.587, 6.145, 4.167]], "O": [[6.623, 6.983, 7.93], [5.186, 7.169, 4.9], [0.272, 8.627, 0.245], [2.731, 5.723, 1.446], [7.413, 4.228, 2.922], [6.523, 4.81, 0.567], [2.978, 4.098, 5.348], [10.616, 5.583, 10.706], [7.534, 9.605, 7.185], [2.147, 4.809, 8.088], [1.748, 8.845, 2.538], [3.617, 0.738, 1.452], [9.196, 0.41, 10.443], [7.091, 6.851, 2.44], [6.484, 0.022, 9.532], [2.205, 3.511, 10.598], [0.176, 10.822, 2.146], [9.978, 10.77, 6.265], [9.886, 4.56, 2.264], [10.195, 2.035, 4.661], [8.297, 3.085, 5.896], [9.686, 8.074, 6.093], [1.394, 4.336, 3.098], [4.331, 7.744, 2.07], [5.075, 5.228, 3.126], [9.989, 9.277, 8.621], [4.148, 1.275, 9.284], [8.753, 1.856, 2.668], [6.019, 1.824, 6.928], [9.807, 9.673, 4.045], [2.175, 7.109, 9.999], [3.171, 2.642, 7.727], [9.076, 7.421, 1.15], [8.513, 1.32, 8.068], [4.155, 9.914, 3.952], [3.491, 9.025, 10.828], [0.208, 4.467, 5.653], [1.49, 9.883, 5.355], [1.903, 8.994, 8.255], [5.624, 7.325, 10.692], [1.907, 1.334, 3.404], [7.888, 4.518, 8.147], [8.864, 3.741, 10.634], [0.253, 2.581, 1.022], [10.663, 7.175, 3.408], [5.98, 10.143, 1.439], [1.165, 7.227, 6.434], [1.548, 0.249, 10.376], [3.757, 3.193, 2.726], [10.496, 3.426, 8.111], [7.343, 10.818, 4.602], [6.962, 1.751, 0.898], [5.791, 1.793, 3.19], [4.733, 9.98, 7.199], [2.701, 6.656, 4.175], [8.378, 9.672, 2.009], [10.23, 6.382, 8.372], [4.797, 2.879, 0.169], [8.214, 6.138, 10.056], [4.156, 5.391, 9.979], [1.051, 1.864, 6.539], [7.938, 8.784, 10.114], [6.123, 4.698, 5.583], [5.424, 4.021, 8.391], [8.567, 5.617, 4.718], [7.349, 7.996, 5.01], [4.075, 7.221, 7.423], [3.696, 1.276, 5.606]], "Ta": [[4.402, 0.973, 7.295], [6.717, 3.604, 6.907], [3.702, 3.426, 9.481]], "Zr": [[3.918, 1.098, 3.622], [10.445, 6.446, 5.169], [9.137, 3.615, 3.925], [6.255, 5.703, 9.425], [5.696, 8.177, 6.721]]}}, "run_times": ["melt and quench on the learned potential PET-MAD-S 1.6 (with VASP's single points, to correct its pressure), 6 runs (96 to 99 atoms): 4,127 to 12,843 s each on 4 vCPUs (AMD EPYC, Intel Xeon).", "r²SCAN+rVV10 relaxation in VASP, 6 runs (96 to 99 atoms): 256 to 2,530 s each on 16 vCPUs (AMD EPYC, Intel Xeon).", "r²SCAN response to a field in VASP, 4 runs (96 to 99 atoms): 1,507 to 3,408 s each on 16 vCPUs (AMD EPYC, Intel Xeon).", "r²SCAN+rVV10 force constants in VASP, 4 runs (96 to 99 atoms): 522 to 1,183 s each on 16 vCPUs (AMD EPYC, Intel Xeon).", "r²SCAN+rVV10 elastic constants in VASP, 5 runs (96 to 99 atoms): 623 to 1,358 s each on 16 vCPUs (AMD EPYC, Intel Xeon).", "HSE06 levels in VASP, 4 runs (96 to 99 atoms): 148 to 311 s each on 16 vCPUs (AMD EPYC, Intel Xeon).", "r²SCAN optical spectrum in VASP, 4 runs (96 to 99 atoms): 500 to 960 s each on 16 vCPUs (AMD EPYC, Intel Xeon).", "r²SCAN response to a field in VASP (again, by damped steps, as the Born charges had missed their sum rule) (99 atoms): 7,185 s on 16 vCPUs (AMD EPYC).", "r²SCAN+rVV10 elastic constants in VASP, with no result: 769 s on 16 vCPUs (AMD EPYC)."]}